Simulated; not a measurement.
{"material": "amorphous SiO₂/largely crystalline HfO₂ with an oxide layer of 50% Li and 50% Mg", "family": "dipole layers between amorphous silica and largely crystalline hafnia", "design": {"dopant": "Li", "codopant": "Mg", "share": 50}, "added_cations_1e14_per_cm2": {"Li": 3.63, "Mg": 3.63}, "method": "Learned potentials made this structure. NEP89 quenched the two films, and PET-MAD relaxed them, and then, with every mass set to 25 u, melted the middle of the stack at 5000 K, held it at 3200 K for 4.5 ps, cooled it to 1400 K in 9 ps and then to 100 K, and relaxed it. r²SCAN at 500 eV (PAW, Γ point, dipole correction) then relaxed it for up to 12 steps, towards 0.12 eV/Å. Atoms tagged 0 stayed where the potentials put them, and those tagged 2 moved as one body. The undoped stacks' and crystalline oxides' values were calculated beforehand in the DFT code, with the same PAW files. A threshold shift is the vacuum step of a blank, which is the same stack with a layer of HfO₂, less this stack's.", "check_against_measurements": "This method missed its check: for six elements, differences between mean shifts were 0.32 V off, where 0.25 was allowed and predicting no change gives 0.44. That supports a large change's direction, and not its size. The other quantities are unchecked. No measured shift was compared for Li.", "limits": "There is no silicon channel, gate metal or fixed charge, and the layer was put at the interface by hand. The potentials have no explicit long-range electrostatics. PET-MAD's energies favour large dipoles more than r²SCAN's do, so it probably exaggerates differences between layers. The slab's free faces can set its gap. The melt's height is fixed by an assumed volume for each oxide, which the added thickness mostly repeats.", "note": "This is one small glass. Its step scatters from glass to glass by 0.6 to 1.2 V, depending on the layer, so only the mean of many is a prediction. A state's shares are as the DFT code divides it among the atoms, and another division would give other shares.", "zero_of_the_shifts": "The blank only adds HfO₂ to HfO₂, which should shift nothing, yet its vacuum step lies 0.26 ± 0.05 V from that of the stack with no layer, for an unknown cause. So the zero of these shifts is unsure by about that much, and those from the blank were mostly more negative than the measured ones.", "threshold_shift_of_all_cells_V": {"mean": -0.678, "standard_error": 0.085, "cells": 128, "mean_from_the_stack_with_no_layer": -0.414}, "r2SCAN": {"vacuum_step_hafnia_less_silica_eV": -1.872, "slab_gap_eV": 3.686, "highest_filled_state_shares": {"O": 0.93, "Si": 0.03, "Hf": 0.0, "Mg": 0.01, "Li": 0.02}, "lowest_empty_state_shares": {"O": 0.4, "Si": 0.0, "Hf": 0.6, "Mg": 0.0, "Li": 0.0}, "threshold_shift_V": 0.352, "largest_force_left_eV_per_angstrom": 0.108, "dopants": {"Li": {"effective_coordination_number": 2.84, "oxygen_bond_angstrom": 1.959, "share_of_its_oxygens_on_Si": 0.7, "share_of_its_oxygens_on_Hf": 0.5}, "Mg": {"effective_coordination_number": 4.62, "oxygen_bond_angstrom": 2.044, "share_of_its_oxygens_on_Si": 0.35, "share_of_its_oxygens_on_Hf": 0.71}}, "Si_O_Si_bridges": 42, "oxygens_on_one_Si": 12, "O_O_bonds": 0}, "structure_from_the_learned_potentials": {"cell_angstrom": [10.5, 10.5, 28.0], "elements": "O Si O Si O O O Si O O Si Si O O Si Si O Si O Si O O O O O O Si O O Si Si O Si O O O O O O O O O Si O Si Si Si Si O O O O O O O O Si Si O O O O Si Si O O Si O O O O Si O O Hf O Hf O O O O O O O Hf Hf O Hf O O O O O O O O O O O Hf O Hf O O O Hf Hf O Hf O Hf O O O O Hf O O O O O Hf Hf Hf O Hf O Hf O O O O O Hf Hf O Hf Hf Hf O Hf O Hf O Mg O Li Li O O O Mg Li O O Li Mg Mg", "tags": "10011010111001110001011000111001110010000001100101111000100010110011111012112111111111122212211122222221211122212221212122211111222121122221112211111111111111", "positions_angstrom": [[7.259, 3.254, 11.881], [8.084, 5.656, 6.724], [2.458, 1.23, 7.92], [1.794, 0.614, 12.171], [3.898, 5.884, 9.944], [4.621, 7.228, 5.629], [2.488, 3.028, 9.967], [8.967, 0.831, 7.308], [4.179, 6.724, 12.239], [6.122, 7.93, 10.59], [3.034, 3.303, 11.445], [7.81, 8.662, 6.925], [7.625, 8.585, 8.558], [8.37, 6.623, 10.805], [3.05, 6.161, 11.285], [6.632, 9.192, 9.693], [8.011, 5.58, 8.352], [2.859, 3.557, 5.891], [8.404, 7.239, 6.397], [9.637, 3.252, 14.598], [5.014, 1.647, 7.366], [0.734, 3.593, 15.106], [9.107, 1.629, 11.327], [6.356, 9.006, 6.293], [0.539, 3.223, 8.088], [4.599, 8.04, 8.092], [6.051, 3.58, 10.845], [9.274, 4.233, 10.366], [6.715, 6.654, 12.947], [5.016, 5.669, 6.043], [3.93, 6.607, 8.518], [7.251, 10.298, 10.706], [1.237, 7.389, 9.346], [2.445, 4.758, 11.931], [9.648, 1.973, 6.359], [4.716, 5.544, 7.62], [1.29, 0.623, 10.616], [10.43, 6.488, 9.076], [6.643, 5.344, 5.959], [5.637, 10.237, 8.882], [2.336, 6.854, 8.276], [2.965, 3.714, 7.502], [6.07, 1.26, 8.513], [6.265, 5.185, 10.624], [6.799, 6.592, 11.295], [10.417, 3.417, 6.569], [4.815, 8.59, 6.563], [10.201, 7.706, 15.166], [9.85, 0.458, 8.602], [9.717, 9.66, 10.936], [8.256, 10.16, 13.105], [2.551, 2.099, 12.409], [1.806, 7.12, 10.872], [3.967, 4.629, 5.296], [7.546, 1.38, 7.866], [0.984, 8.976, 9.168], [8.565, 0.099, 11.601], [3.644, 0.997, 6.778], [3.87, 9.921, 6.348], [9.304, 4.615, 6.339], [4.63, 3.394, 11.595], [1.226, 3.705, 5.587], [9.056, 5.716, 9.631], [8.871, 3.215, 11.609], [8.76, 9.914, 6.52], [3.258, 1.998, 5.531], [0.202, 10.232, 9.782], [6.988, 4.989, 17.64], [6.036, 2.486, 9.631], [9.656, 3.684, 12.956], [0.118, 7.417, 16.746], [2.073, 2.758, 8.454], [10.162, 9.979, 17.154], [3.218, 9.224, 20.882], [6.563, 6.686, 18.533], [1.426, 7.976, 18.985], [1.465, 8.11, 21.168], [8.814, 8.578, 15.205], [1.521, 2.721, 19.049], [6.539, 10.295, 15.755], [9.929, 4.778, 17.859], [2.846, 6.88, 14.355], [4.694, 5.475, 18.316], [5.015, 4.938, 15.328], [3.255, 1.608, 18.545], [1.126, 3.719, 17.254], [6.522, 7.97, 17.01], [10.216, 0.197, 22.271], [8.465, 4.295, 22.697], [4.964, 4.294, 22.704], [6.637, 2.488, 16.889], [8.467, 1.489, 22.646], [1.468, 9.549, 22.695], [10.196, 2.304, 17.163], [8.395, 2.514, 19.049], [8.522, 7.505, 18.84], [10.215, 9.224, 20.882], [8.464, 9.546, 22.697], [4.965, 6.737, 22.647], [3.217, 5.444, 22.273], [10.213, 1.447, 20.686], [3.218, 0.194, 22.274], [1.463, 6.738, 22.64], [4.868, 0.271, 18.089], [1.462, 1.49, 22.643], [9.996, 0.986, 18.539], [10.366, 6.523, 18.541], [9.121, 1.743, 14.782], [6.716, 0.195, 22.273], [3.218, 3.975, 20.882], [8.464, 2.859, 21.171], [3.297, 7.984, 17.024], [6.712, 3.976, 20.883], [3.217, 1.448, 20.691], [4.966, 9.545, 22.7], [2.87, 8.876, 14.207], [6.71, 6.698, 20.691], [4.999, 8.441, 14.577], [6.713, 9.226, 20.881], [1.781, 5.486, 18.118], [10.215, 6.697, 20.687], [8.464, 8.11, 21.171], [6.714, 5.444, 22.275], [1.527, 9.192, 17.119], [4.963, 7.919, 19.124], [5.045, 9.345, 16.637], [3.208, 2.991, 17.034], [4.827, 6.469, 14.088], [1.468, 4.296, 22.697], [3.217, 6.698, 20.689], [4.969, 1.488, 22.649], [3.093, 10.088, 15.801], [8.467, 6.736, 22.641], [5.24, 4.001, 17.061], [3.248, 6.783, 18.594], [10.217, 3.973, 20.882], [4.966, 8.108, 21.172], [1.467, 2.859, 21.169], [10.217, 5.444, 22.27], [0.895, 8.88, 14.933], [6.683, 1.371, 18.569], [10.228, 6.495, 14.184], [4.965, 2.857, 21.174], [6.714, 1.45, 20.689], [7.088, 9.068, 14.27], [5.007, 2.702, 19.045], [1.291, 5.509, 13.997], [8.571, 5.601, 13.962], [1.763, 0.232, 18.36], [2.81, 9.882, 12.5], [8.612, 4.242, 15.314], [9.796, 10.479, 14.414], [1.649, 2.181, 14.202], [0.746, 0.688, 13.362], [8.122, 0.007, 18.485], [7.328, 1.486, 15.368], [8.324, 9.029, 17.167], [8.416, 3.693, 17.231]]}, "structure_after_r2SCAN": {"cell_angstrom": [10.5, 10.5, 28.0], "elements": "O Si O Si O O O Si O O Si Si O O Si Si O Si O Si O O O O O O Si O O Si Si O Si O O O O O O O O O Si O Si Si Si Si O O O O O O O O Si Si O O O O Si Si O O Si O O O O Si O O Hf O Hf O O O O O O O Hf Hf O Hf O O O O O O O O O O O Hf O Hf O O O Hf Hf O Hf O Hf O O O O Hf O O O O O Hf Hf Hf O Hf O Hf O O O O O Hf Hf O Hf Hf Hf O Hf O Hf O Mg O Li Li O O O Mg Li O O Li Mg Mg", "tags": "10011010111001110001011000111001110010000001100101111000100010110011111012112111111111122212211122222221211122212221212122211111222121122221112211111111111111", "positions_angstrom": [[7.266, 3.303, 11.846], [8.084, 5.656, 6.724], [2.458, 1.23, 7.92], [1.73, 0.743, 12.137], [3.891, 5.881, 9.937], [4.621, 7.228, 5.629], [2.496, 3.086, 9.953], [8.967, 0.831, 7.308], [4.189, 6.851, 12.164], [6.12, 7.954, 10.566], [3.053, 3.374, 11.424], [7.81, 8.662, 6.925], [7.625, 8.585, 8.558], [8.372, 6.632, 10.796], [3.055, 6.221, 11.268], [6.644, 9.212, 9.684], [8.011, 5.58, 8.352], [2.859, 3.557, 5.891], [8.404, 7.239, 6.397], [9.563, 3.538, 14.472], [5.014, 1.647, 7.366], [0.663, 3.898, 14.969], [9.121, 1.708, 11.229], [6.356, 9.006, 6.293], [0.539, 3.223, 8.088], [4.599, 8.04, 8.092], [6.056, 3.609, 10.81], [9.276, 4.246, 10.273], [6.695, 6.682, 12.891], [5.016, 5.669, 6.043], [3.93, 6.607, 8.518], [7.281, 10.329, 10.663], [1.234, 7.392, 9.336], [2.482, 4.824, 11.935], [9.648, 1.973, 6.359], [4.716, 5.544, 7.62], [1.274, 0.696, 10.568], [10.43, 6.488, 9.076], [6.643, 5.344, 5.959], [5.637, 10.237, 8.882], [2.336, 6.854, 8.276], [2.965, 3.714, 7.502], [6.07, 1.26, 8.513], [6.256, 5.211, 10.566], [6.79, 6.609, 11.248], [10.417, 3.417, 6.569], [4.815, 8.59, 6.563], [10.114, 8.003, 15.041], [9.85, 0.458, 8.602], [9.735, 9.72, 10.975], [8.192, 10.416, 13.083], [2.54, 2.188, 12.384], [1.791, 7.143, 10.863], [3.967, 4.629, 5.296], [7.546, 1.38, 7.866], [0.984, 8.976, 9.168], [8.571, 0.201, 11.563], [3.644, 0.997, 6.778], [3.87, 9.921, 6.348], [9.304, 4.615, 6.339], [4.647, 3.42, 11.578], [1.226, 3.705, 5.587], [9.056, 5.739, 9.611], [8.87, 3.279, 11.533], [8.76, 9.914, 6.52], [3.258, 1.998, 5.531], [0.206, 10.244, 9.78], [6.891, 5.336, 17.493], [6.032, 2.494, 9.619], [9.67, 3.837, 12.826], [0.006, 7.802, 16.639], [2.073, 2.758, 8.454], [10.066, 10.432, 16.861], [3.11, 9.638, 20.684], [6.464, 7.039, 18.344], [1.336, 8.376, 18.804], [1.357, 8.523, 20.97], [8.722, 8.854, 15.105], [1.408, 3.108, 18.867], [6.421, 10.646, 15.739], [9.816, 5.166, 17.672], [2.819, 7.083, 14.251], [4.6, 5.867, 18.153], [4.927, 5.16, 15.192], [3.143, 1.969, 18.36], [1.028, 4.107, 17.079], [6.451, 8.27, 16.807], [10.108, 0.61, 22.072], [8.357, 4.708, 22.498], [4.856, 4.707, 22.506], [6.544, 2.841, 16.716], [8.359, 1.902, 22.447], [1.36, 9.962, 22.496], [10.089, 2.713, 17.004], [8.282, 2.904, 18.862], [8.419, 7.899, 18.67], [10.107, 9.638, 20.683], [8.356, 9.96, 22.498], [4.857, 7.15, 22.449], [3.109, 5.858, 22.074], [10.105, 1.86, 20.488], [3.11, 0.607, 22.075], [1.355, 7.152, 22.441], [4.753, 0.64, 17.989], [1.354, 1.903, 22.445], [9.92, 1.387, 18.351], [10.265, 6.878, 18.386], [9.012, 2.049, 14.702], [6.608, 0.608, 22.075], [3.11, 4.388, 20.684], [8.356, 3.272, 20.972], [3.148, 8.286, 16.778], [6.604, 4.389, 20.685], [3.109, 1.861, 20.492], [4.858, 9.959, 22.502], [2.824, 9.069, 14.198], [6.602, 7.112, 20.493], [4.949, 8.715, 14.499], [6.605, 9.639, 20.682], [1.668, 5.86, 17.978], [10.107, 7.11, 20.488], [8.356, 8.523, 20.972], [6.606, 5.857, 22.076], [1.402, 9.575, 16.967], [4.849, 8.362, 18.872], [4.934, 9.658, 16.601], [3.096, 3.348, 16.873], [4.827, 6.717, 14.007], [1.36, 4.71, 22.498], [3.109, 7.111, 20.491], [4.861, 1.902, 22.451], [3.005, 10.442, 15.732], [8.359, 7.149, 22.442], [5.143, 4.324, 16.948], [3.139, 7.153, 18.395], [10.109, 4.386, 20.683], [4.858, 8.521, 20.973], [1.359, 3.272, 20.971], [10.109, 5.858, 22.071], [0.831, 9.14, 14.809], [6.602, 1.718, 18.38], [10.158, 6.77, 14.091], [4.857, 3.271, 20.975], [6.606, 1.863, 20.491], [6.983, 9.426, 14.267], [4.902, 3.084, 18.856], [1.224, 5.769, 13.875], [8.462, 5.93, 13.813], [1.605, 0.619, 18.227], [2.725, 10.001, 12.478], [8.535, 4.567, 15.127], [9.715, 10.783, 14.429], [1.569, 2.434, 14.087], [0.648, 0.905, 13.288], [8.065, 0.373, 18.341], [7.177, 1.858, 15.177], [8.254, 9.372, 17.04], [8.314, 4.058, 17.042]]}, "run_times": ["melt and quench of 2 cells with the learned potential PET-MAD, 64 runs (158 atoms): 2,810 to 4,881 s each on 4 vCPUs (AMD EPYC, Intel Xeon).", "r²SCAN relaxation, 128 runs (158 atoms): 86 to 916 s each on 16 vCPUs (AMD EPYC, Intel Xeon).", "HSE06 single point, 4 runs (158 atoms): 367 to 1,049 s each on 16 vCPUs (AMD EPYC, Intel Xeon)."]}